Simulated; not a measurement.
{"formula": "Cr2HfS4", "space_group": "C2/m", "property": "phonon spectrum", "method": {"name": "harmonic phonons by finite displacements in r²SCAN", "program": "The DFT code for the forces and phonopy 4.13 for the interpolation, with our own scripts for the force constants and sums", "known_error": "In our tests on crystals that r²SCAN makes magnetic metals, the highest optical frequency at Γ, without any longitudinal shift, was typically 4% from the measured one and at worst 19% (12 crystals), but it gave a stable ferromagnet (hcp Co) a large imaginary mode in two programs."}, "notes": ["The force constants are from frozen waves at 6 distinct wavevectors, on a superlattice that is at least 7 Å across.", "The electrons are smeared by 0.15 eV, which weakens any anomaly that comes from the Fermi surface.", "On a superlattice under 10 Å across the displacements may be off by 5% or more, since it has few of the long waves on which they rest.", "The sums over the modes are given whether or not the crystal survives to each temperature, and leave out anharmonicity, thermal expansion, the electrons' part and the spins' part.", "The k-points can move a metal's low modes far: in our tests a denser mesh raised one by half in one metal, and made a large imaginary one real in another.", "An instability that the Fermi surface causes between the calculated wavevectors could be missed, as could a weak one to a uniform strain.", "The Debye temperature is that of a Debye spectrum with the same mean frequency, and can lie far from the usual one, which rests on the sound waves.", "The dispersion's lines are in the reciprocal axes of the conventional cell, and run from Γ up to the wave that doubles the primitive cell. A point with * is interpolated, which is least sure for the lowest branches, and can make a real mode imaginary. On a superlattice under 10 Å across, a low mode with * can be off by half or more, as one was in our test of HfVGe.", "Wavevectors q are in the reciprocal axes of the conventional cell.", "The values leave out spin–orbit coupling.", "The remaining notes are on the crystal's structure and ground state.", "Without a U, r²SCAN can turn an insulating sulfide or selenide with moments into a metal, as r²SCAN did GaV₄S₈ in our tests, though most such metals had no gap in HSE06 either.", "r²SCAN can give a metal moments that are too large, or that the real one lacks, and can choose the wrong order.", "r²SCAN puts the magnetic metals Cr, Fe and Co too low in energy beside many of their compounds, so this crystal's energy above the hull may be too high."], "values": {"has_imaginary_modes": false, "highest_frequency_cm-1": 360, "optical_frequencies_at_gamma_cm-1": [93, 120, 134, 154, 160, 180, 212, 222, 224, 253, 253, 266, 285, 294, 296, 313, 322, 360], "frequencies_at_zone_boundary_cm-1": {"q = (1, 0, 1/2)": [49, 59, 90, 100, 127, 127, 150, 176, 180, 223, 225, 235, 244, 248, 258, 294, 294, 300, 305, 324, 351], "q = (0, 0, 1/2)": [54, 56, 82, 104, 117, 125, 156, 168, 182, 201, 205, 213, 244, 253, 258, 294, 295, 296, 307, 323, 355], "q = (1, 0, 0)": [67, 77, 78, 93, 119, 119, 141, 168, 180, 195, 210, 228, 243, 251, 262, 292, 293, 298, 305, 331, 355], "q = (1/2, 1/2, 1/2)": [88, 99, 109, 142, 146, 147, 152, 171, 187, 201, 206, 239, 240, 270, 279, 300, 302, 310, 313, 322, 350], "q = (1/2, 1/2, 0)": [93, 103, 107, 126, 144, 161, 167, 183, 190, 197, 197, 244, 250, 268, 287, 288, 289, 309, 315, 322, 349]}, "dispersion_cm-1": {"(ζ, 0, 0)": {"ζ = 0": [0, 0, 0, 93, 120, 134, 154, 160, 180, 212, 222, 224, 253, 253, 266, 285, 294, 296, 313, 322, 360], "ζ = 1/4*": [20, 20, 36, 92, 120, 131, 152, 162, 180, 210, 222, 224, 251, 252, 266, 285, 293, 297, 312, 323, 359], "ζ = 1/2*": [39, 41, 70, 90, 120, 123, 149, 165, 180, 207, 220, 225, 248, 250, 264, 287, 292, 298, 311, 326, 358], "ζ = 3/4*": [56, 62, 84, 99, 110, 119, 145, 167, 180, 200, 213, 227, 245, 250, 263, 290, 293, 299, 307, 329, 356], "ζ = 1": [67, 77, 78, 93, 119, 119, 141, 168, 180, 195, 210, 228, 243, 251, 262, 292, 293, 298, 305, 331, 355]}, "(0, ζ, 0)": {"ζ = 0": [0, 0, 0, 93, 120, 134, 154, 160, 180, 212, 222, 224, 253, 253, 266, 285, 294, 296, 313, 322, 360], "ζ = 1/4*": [63, 71, 96, 122, 139, 145, 158, 161, 178, 208, 209, 241, 256, 258, 270, 292, 294, 295, 316, 317, 356], "ζ = 1/2*": [94, 105, 106, 132, 141, 162, 168, 180, 185, 197, 200, 246, 247, 271, 280, 290, 291, 308, 313, 323, 350], "ζ = 3/4*": [87, 88, 101, 120, 129, 131, 164, 168, 179, 207, 210, 246, 254, 264, 269, 287, 296, 298, 304, 323, 345], "ζ = 1": [67, 77, 78, 93, 119, 119, 141, 168, 180, 195, 210, 228, 243, 251, 262, 292, 293, 298, 305, 331, 355]}, "(0, 0, ζ)": {"ζ = 0": [0, 0, 0, 93, 120, 134, 154, 160, 180, 212, 222, 224, 253, 253, 266, 285, 294, 296, 313, 322, 360], "ζ = 1/8*": [17, 23, 40, 92, 121, 132, 147, 163, 185, 211, 219, 223, 251, 254, 264, 287, 292, 297, 313, 322, 359], "ζ = 1/4*": [34, 41, 73, 89, 123, 129, 139, 167, 188, 210, 213, 219, 246, 256, 259, 291, 291, 298, 311, 322, 358], "ζ = 3/8*": [49, 52, 85, 94, 124, 124, 144, 170, 186, 205, 207, 214, 244, 255, 257, 292, 294, 297, 309, 323, 356], "ζ = 1/2": [54, 56, 82, 104, 117, 125, 156, 168, 182, 201, 205, 213, 244, 253, 258, 294, 295, 296, 307, 323, 355]}}, "density_of_states": {"bin_width_cm-1": 20, "percent_of_modes": [0, 0, 2, 3, 7, 5, 7, 7, 8, 6, 7, 3, 9, 6, 12, 9, 4, 5]}, "mean_frequency_cm-1": 212, "mean_frequency_by_element_cm-1": {"Cr": 195, "Hf": 110, "S": 246}, "debye_temperature_of_the_mean_frequency_K": 407, "widest_gap_cm-1": 11, "branch_groups": [{"branches": 20, "range_cm-1": [0, 331], "kinetic_energy_percent": {"S": 55, "Cr": 30, "Hf": 15}}, {"branches": 1, "range_cm-1": [342, 360], "kinetic_energy_percent": {"S": 91}}], "zero_point_energy_meV_per_atom": 39.4, "vibrational_free_energy_meV_per_atom": {"50 K": 39, "100 K": 37, "200 K": 22, "298 K": -2, "600 K": -119, "1000 K": -332}, "vibrational_entropy_J_per_K_mol_atoms": {"50 K": 2.0, "100 K": 7.8, "200 K": 19.5, "298 K": 28.1, "600 K": 44.6, "1000 K": 57.2}, "isochoric_heat_capacity_J_per_K_mol_atoms": {"50 K": 4.7, "100 K": 12.6, "200 K": 20.3, "298 K": 22.6, "600 K": 24.3, "1000 K": 24.7}, "isochoric_specific_heat_at_298_K_J_per_g_K": 0.386, "mean_on_site_force_constant_N_per_m": {"Cr": 132, "Hf": 156, "S": 124}, "rms_displacement_along_one_axis_at_298_K_Å": {"Cr": 0.083, "Hf": 0.075, "S": 0.085}, "rms_displacement_along_one_axis_at_0_K_Å": {"Cr": 0.044, "Hf": 0.032, "S": 0.05}, "rms_displacement_by_axis_at_298_K_Å": {"Cr": {"a": 0.081, "b": 0.087, "c": 0.08}, "Hf": {"a": 0.07, "b": 0.077, "c": 0.081}, "S": {"a": 0.086, "b": 0.085, "c": 0.083}}}, "structure": {"cell": {"a": 13.246, "b": 3.529, "c": 6.223, "beta": 117.54}, "sites": [["Cr", "4i", 0.2631, 0, 0.2794], ["Hf", "2a", 0, 0, 0], ["S", "4i", 0.1292, 0, 0.4519], ["S", "4i", 0.3645, 0, 0.0255]], "relaxed_in": "r²SCAN", "starting_structure": "a guess, made by putting other elements into another crystal's structure, and relaxing or resizing it with learned potentials"}, "ground_state": {"method": "r²SCAN", "program": "dft", "energy_above_hull_meV_per_atom": 63, "magnetic_order": "ferromagnetic"}, "notes_on_the_results": {"notes": ["The zone's boundary is listed only where a wave doubles the cell. The softest mode there has 55% of its kinetic energy on Hf, 23% on S and 22% on Cr. Hf moves furthest.", "The forces are those of its calculated ferromagnetic order at 0 K."]}, "run_times": {"this_property": ["r²SCAN single point, 65 runs (spin-polarised): from 22 s (7 atoms, 768 k-points) to 1.7 min (14 atoms, 384 k-points) on 16 vCPUs (AMD EPYC), summing to 80 min.", "phonopy, phonon spectrum and thermal properties from given force constants (7 atoms): 2 s on 4 vCPUs (AMD EPYC).", "phonopy, phonon density of states from given force constants (7 atoms): 2 s on 4 vCPUs (AMD EPYC).", "phonopy, phonon dispersion from given force constants (7 atoms): 2 s on 4 vCPUs (AMD EPYC).", "Together these used 21 vCPU-hours."]}}